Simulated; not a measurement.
{"formula": "Ag4Ru6O19", "space_group": "I23", "property": "Mössbauer parameters", "of": {"nucleus": "99Ru"}, "method": {"name": "r²SCAN", "program": "dft", "known_error": "In our tests its isomer shifts missed 11 measured ones by 0.06 mm/s on average, of a range of 1.9."}, "notes": ["The parameters are for atoms at rest. Velocities are for the γ ray of 89.4 keV. The coupling is eQVzz, for the excited level's tabulated quadrupole moment Q of +231 mb (Stone, IAEA, INDC(NDS)-0833, 2021).", "The hyperfine field rests on the calculated magnetic order, leaves out its orbital and dipolar parts, which can be as large, and isn't given as a value. In our tests on two oxides, with parallel spins, it was 0.9 and 2.9 times the measured one.", "The isomer shift is against Ru metal, from the density at the nucleus by a straight line that is fitted to the measured shifts of 11 sites. Four of those are complex ions, which we calculated in salts of our own choice. We haven't compared this nucleus's calculated couplings with measured ones.", "The gradients are those of the magnetic state, whose order, uneven filling of the orbitals or slight distortion can give a site a gradient or an asymmetry that the structure's symmetry forbids.", "The gradient at Ru depends on how its open d shell is filled, which spin–orbit coupling, left out here, can change. In our tests on four salts of Fe with nearly degenerate d orbitals, the splittings were mostly 1.6 to 3 times too large.", "A range runs over a site's atoms, which the magnetic state makes differ.", "The remaining notes are on the crystal's structure and ground state.", "Without a U, r²SCAN can turn an insulating oxide or halide with moments into a metal.", "r²SCAN can give a metal moments that are too large, or that the real one lacks, and can choose the wrong order."], "caution": "The crystal's structure or ground state is in some doubt; see the notes after the results.", "values": {"sites": {"Ru": {"isomer_shift_mm_per_s": 0.15, "quadrupole_coupling_mm_per_s": 0.48, "Vzz_1e21_V_per_m2": 6.14, "asymmetry": {"from": 0.41, "to": 0.56}, "Vzz_axis": "towards a neighbouring O", "contact_hyperfine_field_T": null}}}, "structure": {"cell": {"a": 9.049}, "sites": [["Ag", "8c", 0.1389, 0.1389, 0.1389], ["Ru", "12e", 0.1657, 0.5, 0], ["O", "2a", 0, 0, 0], ["O", "12d", 0.3666, 0, 0], ["O", "24f", 0.0124, 0.2866, 0.3307]], "relaxed_in": "r²SCAN", "starting_structure": "a calculated one from the Alexandria database"}, "ground_state": {"method": "r²SCAN", "program": "dft", "energy_above_hull_meV_per_atom": 93, "magnetic_order": "ferrimagnetic"}, "notes_on_the_results": {"notes": ["At Ru the calculation gives a contact hyperfine field of −32.4 to +33.8 T, counted as positive along the crystal's net spin moment.", "By Löwdin's projections, Ru's d orbitals hold 6.00 electrons, and dxy + dx²−y² − (dxz + dyz)/2 − dz² is +0.01, with z along the axis of Vzz. These counts move charge from anions to cations, so they compare only between sites with like neighbours, and to about 0.03 electron. A positive imbalance makes Vzz more positive, but uneven p orbitals, which aren't counted, often outweigh it.", "The remaining notes are on the crystal's structure and ground state.", "In its magnetic order, a distortion shifts atoms by up to 0.07 Å, which is averaged out in the structure that is given.", "The ground state leaves out spin–orbit coupling, which is strong on Ru, and can change or remove the moments, and with them the order and any gap."]}, "run_times": {"this_property": ["r²SCAN single point with electric field gradients, 2 runs (29 atoms, spin-polarised): 1.8 min (175 k-points) and 2.5 min (256 k-points) on 16 vCPUs (AMD EPYC).", "r²SCAN single point (29 atoms, 256 k-points, spin-polarised): 2.7 min on 16 vCPUs (AMD EPYC).", "Together these used 1.9 vCPU-hours."]}}